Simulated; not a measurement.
{"formula": "GdB4", "space_group": "P4/mbm", "property": "plasma frequency and Fermi velocity", "method": {"name": "r²SCAN", "program": "The DFT code and BoltzTraP2 26.3.1", "known_error": "In our tests on 28 metals, its plasma frequencies missed the measured ones by 13% in the median and were mostly too high, most of all in the magnets Fe and FeSn, at 1.7 and 2.6 times the measured."}, "notes": ["BoltzTraP2 interpolated the bands from 1127 irreducible k-points. The sums over the Fermi surface are at 300 K, without spin–orbit coupling. The plasma frequency is Drude's, unscreened. All electrons are taken to have one mean free path λ, which isn't calculated. Correlations that make electrons heavier are left out.", "These are the figures of the magnetic order that is given, and can change much with that order.", "The remaining notes are on the crystal's structure and ground state.", "r²SCAN can choose the wrong magnetic order in a metal."], "values": {"plasma_frequency_eV": 2.74, "rms_fermi_velocity_1e5_m_per_s": 5.51, "resistivity_times_mean_free_path_1e-16_ohm_m2": 38.5, "lowest_plasma_frequency_eV": 2.22, "highest_plasma_frequency_eV": 3.56, "resistivity_times_mean_free_path_along_best_axis_1e-16_ohm_m2": 23.8, "resistivity_times_mean_free_path_along_worst_axis_1e-16_ohm_m2": 55.8}, "structure": {"cell": {"a": 7.136, "c": 4.044}, "sites": [["Gd", "4g", 0.1829, 0.6829, 0], ["B", "4e", 0, 0, 0.2035], ["B", "4h", 0.4125, 0.9125, 0.5], ["B", "8j", 0.0385, 0.1753, 0.5]], "relaxed_in": "r²SCAN", "starting_structure": "a calculated one from the Materials Project"}, "ground_state": {"method": "r²SCAN", "program": "dft", "energy_above_hull_meV_per_atom": 0, "magnetic_order": "antiferromagnetic"}, "notes_on_the_results": {"notes": ["The plasma frequency is 2.22 eV in the ab plane and 3.56 along c, with a root mean square of 2.74. On their own k-mesh, these sums have 0.097 states per eV and atom at the Fermi level.", "The resistivity times λ is 55.8 × 10⁻¹⁶ Ω m² in the ab plane and 23.8 along c, with a harmonic mean of 38.5."]}, "run_times": {"this_property": ["r²SCAN single point with band energies, 8 runs (20 atoms, 400 k-points, spin-polarised): from 41 s (bands at 72 k-points) to 84 s (bands at 563 k-points) on 16 vCPUs (AMD EPYC), summing to 8.3 min.", "BoltzTraP2, band interpolation and Boltzmann transport, 4 runs (20 atoms, 8 bands): from 5 s (72 irreducible k-points) to 10 s (1,127 irreducible k-points) on 4 vCPUs (AMD EPYC), summing to 27 s.", "Together these used 2.2 vCPU-hours."]}}